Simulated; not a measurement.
{"property": "formation energy and charge levels of a defect in a 2D semiconductor or insulator", "host": "monolayer WSe₂ (2H)", "formula": "WSe2", "defect": "Ti on a site of W", "symbol": "Ti_W", "series": ["Atoms on a site of W, in monolayer WSe₂, with what is put in changing", "Monolayers with Ti on the site of a cation, with the host changing", "Ti_W in monolayer WSe₂, with the biaxial strain changing"], "method": "Plane-wave PAW DFT in our DFT code, on a free-standing monolayer that repeats only in its plane, with no symmetry and no vibrations. r²SCAN+rVV10 made 60 rough relaxations in a cell of 48 sites at one k-point, from different sites, remade bonds, random moves and net spins, and from the lowest neutral shapes among 120 relaxations in the learned potential PET-MAD and in another. r²SCAN+rVV10 relaxed the lowest few at each charge in the main cell of 108 sites at Γ, and HSE06, which has no dispersion here, relaxed the lowest few of those, and each charge's shape at the next. r²SCAN+rVV10 also tried HSE06's lowest. rev-vdW-DF2 relaxed only r²SCAN+rVV10's lowest, or failing that HSE06's. Each of these three functionals has its own lattice, which is held. Forces were brought under 0.025 eV/Å. The charges from −2 to +2 were tried. The screened hybrid is a single point on HSE06's structure. It is r²SCAN with a share of exact exchange that follows the sheet's calculated screening, from 6% at short range to 100% at long range. Spin–orbit coupling is only in the values that name it, which are single points with any moment along the normal. Each listed charge's lowest state in the main cell was tested by our DFT code's search for lower electronic states. A charged cell is corrected to a lone defect by our own form of the dielectric-slab correction (after Komsa and others, Phys. Rev. X 4, 031044), with r²SCAN+rVV10's static polarisabilities and the far atoms' potentials.", "lab_check_and_known_error": "This kind missed its lab check for levels, sites and ionisation energies, and passed it for the type of doping. The levels were measured by tunnelling in Mo and W dichalcogenides on substrates, while these sheets are free, and are themselves uncertain by 0.1 to 0.35 eV. With spin–orbit shifts added, HSE06's one-electron levels missed 21 measured depths by 0.30 eV on average (14% of the gap, against a mark of 10%), mostly by being shallower, and ordered 87% of clearly different pairs rightly. Its charge transition levels missed 12 by 0.29 eV (15%), the screened hybrid's by 0.27 (14%), and both ordered only 55% rightly. HSE06 had the measured type of doping in 24 of 26 cases, and the site, shape or spin in 10 of 14, some of them measured on thicker crystals, and two hosts' ionisation energies missed by 3% on average. Before doubtful measurements were set aside those were 25 of 29, 10 of 15 and, for three hosts, 6%. No formation energy was checked against a measurement. In r²SCAN+rVV10, and mostly in Mo and W dichalcogenides, a cell about twice as large moved formation energies and levels by 0.02 eV on average (under 1% of the mean energy or gap), though a shallow carrier's can move by 0.2. In that functional VASP repeated 49 formation energies to 0.02 eV on average (0.7% of their mean size), and 99 levels to under 0.01 eV (0.3% of the gap). In 59 cases from across this kind, a search with three times the starts found an HSE06 state that was over 0.1 eV lower (4% of a typical gap) at 10 of 195 charges, by up to 0.85 eV, though at none in a Mo or W dichalcogenide.", "definitions": "A defect counts as named while its guests stay near their sites and no other atom leaves its own by most of a bond. Other defects of the same atoms, such as swaps, weren't searched in full. Charge transition levels are thermodynamic, between the lowest shapes and spins found at each charge, and include the weakly screened energy of charging a sheet in vacuum. Of the band gaps, only the screened hybrid's and G₀W₀'s have that energy too, so a level just beyond another method's edge (a negative depth) can be inside a free sheet's gap. The screened hybrid's depths can be a few tenths of an eV too large, as its gap is mostly wider than G₀W₀'s and lacks spin–orbit coupling. A substrate or a dielectric would narrow the gap, and make donors and acceptors shallower. A carrier spreads over the cell if its mean weight on the outer half of the atoms is over 60% of that on all. A charge that is only such a carrier isn't counted, and a method that doesn't hold a charge has no value for its levels. A defect that is positive at mid-gap acts as a donor, and one that is negative as an acceptor, while a neutral one may still be a deep trap. There two charges are given where a level lies within 0.1 eV, and a neutral defect's spread carrier counts as given up. The screening length is 2π times the in-plane polarisability. One-electron levels are Kohn–Sham eigenvalues above that method's valence band, aligned by the far atoms with no charge correction. They're among the ten bands on either side of the last filled one, less those that spread over the cell. Without spin or spin–orbit coupling each holds two electrons. HSE06's solid reservoirs have r²SCAN+rVV10's cells, which are scaled to its own minimum unless they hold layers, chains or molecules. In a limit that is rich in one of the host's elements, the monolayer sets the other's, and no further compound is considered. A method in which the monolayer is unstable against its elements has no such limits. Heights count from the bent sheet, and nearest atoms are in Å from the defect's middle, with z along the normal. Moments are Hirshfeld's. A small v is a vacancy.", "notes": ["Ti_W(+1) has another spin within 0.05 eV in HSE06, so its spin is undecided.", "Ti_W(0) has another spin within 0.05 eV in HSE06, so its spin is undecided.", "Ti_W(0) ended with other moments in r²SCAN+rVV10 with spin–orbit coupling than it started with.", "At the charge +2, HSE06 didn't hold a further hole at the defect."], "host_values": {"lattice_constants_Å": {"HSE06": [3.287], "r²SCAN+rVV10": [3.299], "rev-vdW-DF2": [3.304]}, "bonds_in_HSE06_Å": {"W–Se": [2.52]}, "band_gap_eV": {"HSE06": 2.08, "screened hybrid": 2.58, "r²SCAN+rVV10": 1.7, "rev-vdW-DF2": 1.6, "r²SCAN+rVV10 with spin–orbit coupling": 1.41, "G₀W₀ from r²SCAN, on HSE06's structure": 2.35}, "valence_band_from_the_vacuum_eV": {"HSE06": -5.47, "screened hybrid": -5.77, "r²SCAN+rVV10": -5.34, "rev-vdW-DF2": -5.31, "r²SCAN+rVV10 with spin–orbit coupling": -5.09}, "static_screening_length_in_r²SCAN+rVV10_Å": 44.1, "formation_energy_eV_per_formula_unit": {"HSE06": -1.94, "r²SCAN+rVV10": -1.62, "rev-vdW-DF2": -1.48}}, "formation_energy_when_neutral_eV": {"from hcp Ti and bcc W": {"HSE06": -0.68, "r²SCAN+rVV10": -0.89, "rev-vdW-DF2": -0.66}, "on the two limits": "They are lower bounds, since a guest's own compounds with the host's elements may form first, which can raise them by several eV.", "W-rich, with Ti from hcp Ti": {"HSE06": -0.68, "r²SCAN+rVV10": -0.89, "rev-vdW-DF2": -0.66}, "Se-rich, with Ti from hcp Ti": {"HSE06": -2.62, "r²SCAN+rVV10": -2.51, "rev-vdW-DF2": -2.14}}, "charge_with_the_Fermi_level_at_mid_gap": {"HSE06": "-1", "screened hybrid": "-1", "r²SCAN+rVV10": "-1", "rev-vdW-DF2": "-1"}, "charges_stable_within_the_gap": {"HSE06": [0, -1, -2], "screened hybrid": [1, 0, -1, -2]}, "charge_transition_levels": [{"transition": "(+1/0)", "from_the_vacuum_eV": {"HSE06": -5.56, "screened hybrid": -5.57, "r²SCAN+rVV10": -5.52, "rev-vdW-DF2": -5.53}, "above_the_valence_band_eV": {"HSE06": -0.08, "screened hybrid": 0.2, "r²SCAN+rVV10": -0.17, "rev-vdW-DF2": -0.21}, "below_the_conduction_band_eV": {"HSE06": 2.16, "screened hybrid": 2.38, "r²SCAN+rVV10": 1.87, "rev-vdW-DF2": 1.81}}, {"transition": "(0/-1)", "from_the_vacuum_eV": {"HSE06": -4.72, "screened hybrid": -4.73, "r²SCAN+rVV10": -4.71, "rev-vdW-DF2": -4.76, "r²SCAN+rVV10 with spin–orbit coupling": -4.62}, "above_the_valence_band_eV": {"HSE06": 0.76, "screened hybrid": 1.04, "r²SCAN+rVV10": 0.63, "rev-vdW-DF2": 0.55, "r²SCAN+rVV10 with spin–orbit coupling": 0.46}, "below_the_conduction_band_eV": {"HSE06": 1.32, "screened hybrid": 1.54, "r²SCAN+rVV10": 1.07, "rev-vdW-DF2": 1.05, "r²SCAN+rVV10 with spin–orbit coupling": 0.95}}, {"transition": "(-1/-2)", "from_the_vacuum_eV": {"HSE06": -3.84, "screened hybrid": -3.86, "r²SCAN+rVV10": -3.86, "rev-vdW-DF2": -3.91, "r²SCAN+rVV10 with spin–orbit coupling": -3.81}, "above_the_valence_band_eV": {"HSE06": 1.63, "screened hybrid": 1.91, "r²SCAN+rVV10": 1.49, "rev-vdW-DF2": 1.4, "r²SCAN+rVV10 with spin–orbit coupling": 1.28}, "below_the_conduction_band_eV": {"HSE06": 0.44, "screened hybrid": 0.67, "r²SCAN+rVV10": 0.22, "rev-vdW-DF2": 0.2, "r²SCAN+rVV10 with spin–orbit coupling": 0.13}}], "agreement_of_the_methods": "HSE06, r²SCAN+rVV10 and rev-vdW-DF2 agree on the sign of the formation energy from the elements, and span 0.23 eV, or 26% of the largest. HSE06, screened hybrid, r²SCAN+rVV10 and rev-vdW-DF2 agree on its charge at mid-gap. From the vacuum, the 4 functionals' (+1/0) levels span 0.05 eV, or 2% of HSE06's gap. From the vacuum, the 4 functionals' (0/-1) levels span 0.05 eV, or 2% of HSE06's gap. From the vacuum, the 4 functionals' (-1/-2) levels span 0.07 eV, or 3% of HSE06's gap.", "states": [{"charge": 1, "method": "HSE06", "net_spin_μB": 3, "structure": "One Ti lies on a site of W, with 6 Se at 2.54 Å and 6 W at 3.36 Å.", "largest_moments_μB": ["Ti 0.51", "W 0.29", "W 0.29", "W 0.29", "W 0.29", "W 0.29", "W 0.29"], "Bader_charges_e": ["Ti +1.61"], "one_electron_levels_in_the_gap_eV": {"HSE06": ["1.83: up, empty, 76% on W, 23% on Se", "0.50 (×2): down, empty, 60% on W, 29% on Se, 11% on Ti", "0.67: down, empty, 51% on W, 33% on Se, 15% on Ti"]}, "charge_correction_eV": 0.7, "nearest_atoms": ["Ti 0.00 0.00 0.00", "Se 1.68 -0.97 1.64", "Se 0.00 1.94 1.64", "Se 0.00 1.94 -1.64", "Se 1.68 -0.97 -1.64", "Se -1.68 -0.97 1.64", "Se -1.68 -0.97 -1.64", "W -1.65 2.93 0.00", "W 1.71 -2.90 0.00", "W 3.36 -0.03 0.00", "W -3.36 -0.03 0.00", "W 1.65 2.93 0.00", "W -1.71 -2.90 0.00"], "next_states_found": [{"higher_by_eV": {"HSE06": 0.04}, "net_spin_μB": 1, "structure": "One Ti lies on a site of W, with 6 Se at 2.53 Å and 6 W at 3.36 Å."}]}, {"charge": 0, "method": "HSE06", "net_spin_μB": 2, "structure": "One Ti lies 0.05 Å sideways from a site of W, with 6 Se at 2.52 (×4) and 2.56 (×2) Å and 6 W at 3.26 (×2), 3.35 (×2) and 3.41 (×2) Å.", "largest_moments_μB": ["Ti 0.32", "W 0.30", "W 0.30", "W 0.28", "W 0.28"], "Bader_charges_e": ["Ti +1.60"], "one_electron_levels_in_the_gap_eV": {"HSE06": ["1.95: up, empty, 76% on W, 23% on Se", "0.67: down, empty, 58% on W, 31% on Se, 11% on Ti", "0.74: down, empty, 53% on W, 33% on Se, 14% on Ti"], "r²SCAN+rVV10 with spin–orbit coupling": ["0.01 (×2): filled", "0.20 (×2): empty"]}, "nearest_atoms": ["Ti 0.00 0.00 0.00", "Se 1.67 -0.91 1.65", "Se 1.67 -0.91 -1.65", "Se -1.67 -0.91 1.65", "Se -1.67 -0.91 -1.65", "Se 0.00 1.98 -1.62", "Se 0.00 1.98 1.63", "W -1.64 -2.82 0.00", "W 1.64 -2.82 0.00", "W 3.35 0.01 0.00", "W -3.35 0.01 0.00", "W -1.65 2.98 0.00", "W 1.65 2.98 0.00"], "next_states_found": [{"higher_by_eV": {"HSE06": 0.02}, "net_spin_μB": 0, "structure": "One Ti lies 0.06 Å sideways from a site of W, with 6 Se at 2.52 (×4) and 2.56 (×2) Å and 6 W at 3.26 (×2), 3.35 (×2) and 3.41 (×2) Å. Its moments are opposed (a broken-symmetry state), so this isn't a true gap between multiplets."}]}, {"charge": -1, "method": "HSE06", "net_spin_μB": 1, "structure": "One Ti lies 0.07 Å sideways from a site of W, with 6 Se at 2.49 (×2) and 2.55 (×4) Å and 6 W at 3.25 (×2), 3.32 (×2) and 3.41 (×2) Å.", "largest_moments_μB": ["W 0.30", "W 0.30", "Ti 0.14"], "Bader_charges_e": ["Ti +1.59"], "one_electron_levels_in_the_gap_eV": {"HSE06": ["0.08: up, filled, 52% on W, 35% on Se, 14% on Ti", "0.18 (×2): up, filled, 64% on W, 30% on Se, 8% on Ti", "0.19 (×2): down, filled, 61% on W, 30% on Se, 10% on Ti", "0.88: down, empty, 55% on W, 33% on Se, 12% on Ti"], "r²SCAN+rVV10 with spin–orbit coupling": ["0.12: filled", "0.16: filled", "0.33: empty"]}, "charge_correction_eV": 0.77, "nearest_atoms": ["Ti 0.00 0.00 0.00", "Se 1.60 -0.93 1.67", "Se 1.60 -0.93 -1.67", "Se -0.05 1.95 1.64", "Se -0.06 1.95 -1.64", "Se -1.72 -0.93 1.64", "Se -1.72 -0.93 -1.64", "W 3.25 0.04 0.00", "W 1.59 -2.84 0.00", "W 1.62 2.90 0.00", "W -1.70 -2.85 0.00", "W -1.69 2.96 0.00", "W -3.41 -0.02 0.00"]}, {"charge": -2, "method": "HSE06", "net_spin_μB": 0, "structure": "One Ti lies on a site of W, with 6 Se at 2.52 Å and 6 W at 3.31 Å.", "Bader_charges_e": ["Ti +1.58"], "one_electron_levels_in_the_gap_eV": {"HSE06": ["0.35 (×3): filled, 56% on W, 32% on Se, 11% on Ti"], "r²SCAN+rVV10 with spin–orbit coupling": ["0.19 (×2): filled", "0.29 (×2): filled"]}, "charge_correction_eV": 3.04, "nearest_atoms": ["Ti 0.00 0.00 0.00", "Se -1.65 -0.95 1.65", "Se -1.65 -0.95 -1.65", "Se 0.00 1.91 1.65", "Se 0.00 1.91 -1.65", "Se 1.65 -0.95 -1.65", "Se 1.65 -0.95 1.65", "W 1.66 -2.87 0.00", "W 1.65 2.87 0.00", "W -1.66 2.87 0.00", "W 3.31 0.00 0.00", "W -3.31 0.00 0.00", "W -1.66 -2.87 0.00"]}], "run_times": ["r²SCAN+rVV10 single point in our DFT code (48 atoms): 18 s on 4 vCPUs (AMD EPYC).", "r²SCAN+rVV10 rough relaxations of the search, up to eight in turn, in our DFT code, 15 runs (48 atoms): 46 to 1,179 s each on 4 vCPUs (AMD EPYC, Intel Xeon).", "relaxations with a learned potential, and not DFT (48 atoms): 3 s on one shared H100.", "relaxations with the learned potential PET-MAD, and not DFT (48 atoms): 106 s on 16 vCPUs (AMD EPYC).", "r²SCAN+rVV10 single point in our DFT code, 6 runs (108 atoms): 36 to 67 s each on 16 vCPUs (AMD EPYC).", "r²SCAN+rVV10 relaxation in our DFT code, 8 runs (108 atoms): 51 to 135 s each on 16 vCPUs (AMD EPYC).", "HSE06 single point in our DFT code (108 atoms): 14 s on one H200.", "HSE06 relaxation in our DFT code, 6 runs (108 atoms): 11 to 24 s each on one H200.", "HSE06 relaxation in our DFT code, 3 runs (108 atoms): 19 to 38 s each on one H100.", "HSE06 search for a lower electronic state in our DFT code, 4 runs (108 atoms): 39 to 54 s each on one H200.", "r²SCAN+rVV10 search for a lower electronic state in our DFT code, 5 runs (108 atoms): 228 to 419 s each on 16 vCPUs (AMD EPYC).", "screened hybrid single point in our DFT code (108 atoms): 24 s on one H100.", "screened hybrid single point with a search for a lower electronic state in our DFT code, 4 runs (108 atoms): 45 to 133 s each on one H200.", "rev-vdW-DF2 single point in our DFT code (108 atoms): 27 s on 16 vCPUs (AMD EPYC).", "rev-vdW-DF2 relaxation with a search for a lower electronic state in our DFT code, 4 runs (108 atoms): 56 to 199 s each on 16 vCPUs (AMD EPYC).", "r²SCAN+rVV10 spin–orbit single point in our DFT code (108 atoms): 14 s on one H100.", "r²SCAN+rVV10 spin–orbit single point with a search for a lower electronic state in our DFT code, 4 runs (108 atoms): 18 to 108 s each on one H200."]}